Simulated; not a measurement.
{"formula": "TlMnAs3S6", "space_group": "P31c", "property": "surface energy and band edges", "of": {"face": "(1 0 -1 0)", "termination": "half a plane of S, with S at 0.29 Å, As at 1.09 Å, Tl at 1.39 Å, As at 1.76 Å, S at 2.19 Å, 2 S at 3.21 Å, As at 3.57 Å, S at 3.94 Å, 2 Mn at 4.23 Å, S at 4.53 Å, As at 4.90 Å, 2 S at 5.26 Å, S at 6.28 Å, As at 6.71 Å, Tl at 7.08 Å, As at 7.38 Å, S at 8.18 Å, 2 S at 8.50 Å and S at 8.82 Å beneath it as cut"}, "method": {"name": "r²SCAN on a slab, with HSE06 for the band edges that are marked so", "program": "dft", "known_error": "Magnets with a gap are untested, and on ten faces of other crystals ionisation energies were on average 0.8 eV too low in r²SCAN and 0.4 eV off in HSE06, and up to 1.7 and 1.1 too low."}, "notes": ["The slab was started in the crystal's magnetic order, and no other was tried at the face.", "The moments are sizes, for each element's outermost atoms, however deep those lie. Each is within a sphere whose radius is about 0.4 of its atom's shortest bond, so a change in that bond at the face changes the value by that alone.", "The cut leaves half of one plane on each side, and a face that ends in a whole plane can have very different values.", "The cut breaks 9.4 Tl–S (3.20 to 3.64 Å) bonds per nm², for the two new faces together.", "The slab's atoms weren't shaken in DFT, so any distortion that orders the orbitals at the face may have been missed. In our tests with a U on six faces whose ions have a choice of orbitals, shaking lowered two surface energies, by 12 and 23%.", "The slab is bare and stoichiometric. A learned potential (PET-OMat) chose its cut and starting positions, from which r²SCAN relaxed it, with its middle held. A reconstruction may have been missed.", "The remaining notes are on the crystal's structure and ground state.", "r²SCAN can choose the wrong magnetic order, or give one to a crystal that really has none."], "caution": "Some of these results are doubtful; see the notes after them.", "values": {"surface_energy_J_per_m2": 0.1, "ionisation_energy_eV": 5.38, "electron_affinity_eV": 3.78, "ionisation_energy_hse06_eV": 5.98, "electron_affinity_hse06_eV": 3.5, "gap_at_face_eV": 1.6, "tensile_surface_stress_averaged_over_directions_N_per_m": 0.1, "outer_atoms_move_out_from_slab_middle_A": {"S": 0.07}, "moment_within_spheres_of_topmost_atoms_μB": {"Mn": 4.33}, "their_moment_within_spheres_in_the_crystal_μB": {"Mn": 4.34}}, "structure": {"cell": {"a": 9.848, "c": 6.467}, "sites": [["Tl", "2b", "1/3", "2/3", 0], ["Mn", "2a", 0, 0, 0.2302], ["As", "6c", 0.0784, 0.3686, 0.4336], ["S", "6c", 0.0344, 0.4966, 0.7033], ["S", "6c", 0.1163, 0.2402, 0.9823]], "relaxed_in": "r²SCAN", "starting_structure": "a measured one from the Crystallography Open Database", "slab": {"atoms": 88, "thickness_A": 34.1, "surface_cell": {"a": 6.47, "b": 9.85, "gamma": 90.0}}}, "ground_state": {"method": "r²SCAN", "program": "dft", "energy_above_hull_meV_per_atom": 4, "magnetic_order": "antiferromagnetic"}, "notes_on_the_results": {"notes": ["The face is weakly bound and r²SCAN lacks long-range dispersion forces, so its surface energy may be too low.", "The values leave out spin–orbit coupling, which takes the crystal's gap from 1.60 to 1.57 eV, and can move both band edges.", "The remaining notes are on the crystal's structure and ground state.", "Without a U, the gap in r²SCAN of a compound with moments on an open d shell can be several times too narrow."]}, "run_times": {"this_property": ["The learned potential PET-OMat, first guess at the structure, which DFT may not use (44 atoms): 8 s on 4 vCPUs (Intel Xeon).", "The learned potential PET-OMat, screening and relaxations of candidate slabs, 4 runs: from 79 s (at most 96 atoms, 1 face) to 6.3 min (at most 200 atoms, 6 faces) on 16 vCPUs (AMD EPYC), summing to 15 min.", "r²SCAN relaxation in a fixed cell, 6 runs (spin-polarised, cell with vacuum): from 46 s (44 atoms, 6 k-points, 6 steps) to 13 min (132 atoms, 4 k-points, 8 steps) on 16 vCPUs, summing to 27 min.", "r²SCAN single point, 15 runs (spin-polarised): from 12 s (44 atoms, 4 k-points, cell with vacuum) to 6.6 min (88 atoms, 10 k-points, cell with vacuum) on 16 vCPUs, summing to 41 min.", "r²SCAN single point with band energies, 4 runs (spin-polarised): from 18 s (44 atoms, 8 k-points, bands at 1 k-point) to 22 min (132 atoms, 10 k-points, bands at 11 k-points, cell with vacuum) on 16 vCPUs, summing to 37 min.", "HSE06 single point with band energies (44 atoms, 6 k-points, bands at 4 k-points, spin-polarised): 4.2 min on 32 vCPUs (Intel Xeon).", "HSE06 single point, 2 runs (spin-polarised, cell with vacuum): 4.1 min (44 atoms, 4 k-points) and 19 min (88 atoms, 3 k-points) on 16 vCPUs (Intel Xeon).", "Together these used 40 vCPU-hours.", "These runs were for 3 cuts of its faces together."]}}